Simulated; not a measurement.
{"about": "The threshold displacement energy is the least kinetic energy that one atom of a crystal has to be given for a defect to be left behind. It decides which ions and electrons damage the crystal in plasma etching, ion implantation and electron microscopy, and it depends strongly on the direction of the kick.", "case": "P, bonded to 4 Ga, in GaP (zinc blende structure), kicked in one direction (about 3° off [1 0 0], 52° from pointing at a bonded neighbour)", "series": ["Displacing P, bonded to 4 Ga, in GaP (zinc blende structure), as the kick's direction (indexed in cubic axes) changes", "Displacing an atom X, bonded to 4 A, in crystals AX of the zinc blende structure, with the kick's direction fixed (about 3° off [1 0 0], 52° from pointing at a bonded neighbour), as the crystal changes"], "method": "Born–Oppenheimer molecular dynamics in r²SCAN, in VASP (plane waves to 300 eV, the PAW files Ga, P, one mean-value k-point, no spin, and Gaussian smearing of 0.1 eV), in a cell of 144 atoms at the lattice constants of r²SCAN. One atom of the relaxed crystal is given the kick, and our own velocity Verlet integrator moves the atoms on VASP's forces. Friction on the half of the atoms that lie farthest from the kick stands in for the rest of the crystal. A trajectory ends once every atom is back on a site of its own element, though not necessarily its first one, or once the damage has stopped changing. What is left is then relaxed, and counts as damage if an atom is still out of place and the cell lies over 0.5 eV above the perfect one. The kick is raised in strides of 20%, or more while no atom gets far, and the first stride that leaves damage is halved. Where an atom first went over 1.8 bonds and came back, at under two thirds of the threshold, the kicks 9.5% on either side are tried too.", "limits": "The nuclei are classical and start at rest, with no thermal or zero-point motion, which would blur the threshold. The electrons stay in their lowest state without spin, so excited states and doping play no part. The cell as a whole is neutral, though a vacancy and an interstitial in it can take opposite charges. Damage counts as lasting if it's still there at the end, however small the barrier to its healing, so much of it may not survive at room temperature. A stronger kick doesn't always leave more damage, and a narrow window of damage can be missed between the kicks that were tried, or below them.", "tests_of_the_method": "The cell's size, the friction and the rules for ending a trajectory were tested without DFT, on 180 thresholds in eight classical models of Si, diamond, SiC, GaN, CdTe, quartz and MgO, against longer runs in cells of about 4,000 atoms with no friction, and with the damage relaxed in both. Of the thresholds for any damage, 60% were the same and 86% within 20%, but 8% differed by over a factor of 1.5, and those for a vacancy and an interstitial did about as well. In the same models a search in steps of 9.5% found a lower window of damage in a tenth of the cases, a median 30% lower. The PAW files' errors at short range are from two free atoms' energy in r²SCAN, in VASP at 400 eV, less that with all electrons, in PySCF. Of 24 relaxed vacancy–interstitial pairs that were drawn at random (in Al2O3, AlN, GaAs, Ge, MgO, Si3N4, SiC, SiGe, SiO2), and run for 0.5 ps at about 250 K, 24 lasted. ", "lab_check": "In tetrahedral semiconductors this method passed its check against measurements. It sets r²SCAN's least threshold for a vacancy and an interstitial, over 10 to 16 directions, against one study's least threshold for each atom, as measured by irradiation with electrons: Si in Si, 10.4 against 12.9 eV (−19%, Loferski and Rappaport, Phys. Rev. 111, 432 (1958)); Ge in Ge, 9.52 against 14.5 eV (−34%, Loferski and Rappaport, Phys. Rev. 111, 432 (1958)); C in diamond, 31.1 against 35 eV (−11%, Phys. Rev. B 14, 3690 (1976)); C in SiC (3C), 18 against 21 eV (−14%, Limoge, C. R. Physique 9, 370 (2008)); As in GaAs, 10.4 against 10 eV (+4%, Barry et al., IEEE Trans. Nucl. Sci. 37, 1726 (1990)); P in InP, 10.4 against 8 eV (+30%, Massarani and Bourgoin, Phys. Rev. B 34, 2470 (1986)); Ga in GaN, 23.7 against 19 eV (+25%, IEEE Trans. Nucl. Sci. (2002)). The median error is 19%, against a pass mark of 25%. Of the 13 pairs whose measured values differ by a factor of 1.5 or more, 11 are in the right order, against a mark of 80%, and the error in their log ratios is 32% of those ratios' size, against a mark of 50%. Our rule for an empty site was changed after InP's first results had been seen. That is 7 of the 14 atoms that were planned, and the rest were left out for their cost and their little use in chips. Indium in InP wasn't among them, as its two measurements disagree (3 to 4 eV, and 6.7), but our 10.4 eV is at least 55% over both, and with 6.7 the pairs' order would just miss its mark. Our damage may be among any element and has to last only a picosecond or less, whereas a measurement is put down to one element, and sees only defects that last far longer.", "crystal_in_r²SCAN": {"name": "GaP (zinc blende structure)", "axes_in_which_directions_are_indexed_Å": {"a": [5.467, 0.0, 0.0], "b": [0.0, 5.467, 0.0], "c": [0.0, 0.0, 5.467]}, "volume_per_atom_Å³": 20.42, "masses_Da": {"Ga": 69.72, "P": 30.97}, "shortest_distance_between_the_supercell's_images_Å": 15.9, "the_struck_atom's_bonds_Å": {"Ga": [2.37, 2.37, 2.37, 2.37]}, "the_struck_atom's_Bader_charge": -0.8, "mean_Bader_charges": {"Ga": 0.8, "P": -0.8}}, "direction": {"name": "about 3° off [1 0 0], 52° from pointing at a bonded neighbour", "unit_vector": [0.999, 0.005, -0.052], "atoms_near_its_line": [{"element": "Ga", "ahead_Å": 1.29, "aside_Å": 1.99}, {"element": "Ga", "ahead_Å": 1.44, "aside_Å": 1.88}, {"element": "Ga", "ahead_Å": 4.03, "aside_Å": 2.07}, {"element": "Ga", "ahead_Å": 4.16, "aside_Å": 1.8}]}, "threshold_displacement_energy_in_r²SCAN": {"for_any_lasting_damage": {"eV": 12.5, "between_eV": [11.9, 13.1]}, "for_a_vacancy_and_an_interstitial": {"eV": 12.5, "between_eV": [11.9, 13.1]}, "about": "Each is the middle of the two kicks that it lies between. The second needs an empty site: one that is left over when as many sites as possible are each given an atom of their own, within 0.8 of their shortest bond, or 0.65 for an atom of another element that has a nearer site. The second is usually sought up to three times the first, or 153 eV. The first also counts switched bonds and swapped atoms, if they cost over 0.5 eV. Either counts damage among any of the crystal's elements, and not only the struck one."}, "kicks_tried_in_r²SCAN": [{"kick_eV": 6.91, "outcome": "no damage: the crystal healed", "farthest_move_of_the_struck_atom_Å": 1.37, "most_kinetic_energy_of_another_atom_eV": 0.8, "fs": 108, "steps": 32, "drift_in_energy_as_percent_of_the_kick": 0.3}, {"kick_eV": 9.95, "outcome": "no damage: the crystal healed", "farthest_move_of_the_struck_atom_Å": 2.33, "most_kinetic_energy_of_another_atom_eV": 1.9, "fs": 169, "steps": 52, "drift_in_energy_as_percent_of_the_kick": -0.1}, {"kick_eV": 11.9, "outcome": "no damage: the crystal healed", "farthest_move_of_the_struck_atom_Å": 2.89, "most_kinetic_energy_of_another_atom_eV": 2.4, "fs": 216, "steps": 67, "drift_in_energy_as_percent_of_the_kick": 0.6}, {"kick_eV": 13.1, "outcome": "damage (empty sites: 1 P; atoms between sites or sharing one: 1 Ga and 2 P)", "farthest_move_of_the_struck_atom_Å": 4.66, "most_kinetic_energy_of_another_atom_eV": 0.8, "stored_energy_eV": 7.65, "fs": 778, "steps": 166, "drift_in_energy_as_percent_of_the_kick": -1.1}, {"kick_eV": 14.3, "outcome": "damage (empty sites: 1 P; atoms between sites or sharing one: 1 Ga and 2 P)", "farthest_move_of_the_struck_atom_Å": 5.08, "most_kinetic_energy_of_another_atom_eV": 0.8, "stored_energy_eV": 7.66, "fs": 608, "steps": 137, "drift_in_energy_as_percent_of_the_kick": 0.4}], "course_of_the_weakest_damaging_kick_in_r²SCAN": {"kick_eV": 13.1, "columns": ["fs", "the struck atom's distance from its site, Å", "its kinetic energy, eV", "the cell's potential energy, eV"], "rows": [[3.76, 0.34, 12.38, 0.72], [5.04, 0.45, 11.85, 1.25], [7.69, 0.67, 10.47, 2.6], [12.04, 1.0, 8.13, 4.77], [17.01, 1.33, 6.22, 6.22], [26.73, 1.88, 4.54, 6.98], [40.29, 2.54, 2.83, 8.84], [57.7, 3.06, 0.63, 10.84], [89.01, 3.48, 0.37, 10.8], [130.75, 3.87, 0.18, 10.88], [193.36, 4.51, 0.06, 10.49], [292.49, 4.61, 0.01, 9.9], [433.37, 4.41, 0.05, 10.0], [652.5, 4.08, 0.14, 9.32]], "highest_potential_energy": {"eV": 11.0, "as_percent_of_the_kick": 84, "fs": 78.6, "the_struck_atom's_distance_from_its_site_Å": 3.34}, "most_kinetic_energy_of_another_atom": {"element": "Ga", "eV": 0.8, "fs": 28.8}, "closest_approaches_Å": {"Ga–Ga": 2.51, "Ga–P": 1.95, "P–P": 2.01}, "error_of_the_PAW_files_for_two_free_atoms_that_close_as_percent_of_the_kick": {"Ga–P": 0.7}}, "what_it_leaves_in_r²SCAN": {"kick_eV": 13.1, "the_struck_atom_ends": "sharing a site of P with an atom of P, 4.2 Å from its start", "empty_sites": [{"element": "P", "from_the_struck_atom's_site_Å": 0.0}], "atoms_out_of_place": 3, "those_atoms": [{"atom": "the struck P (number 1)", "moved_Å": 4.21, "nearest_site": "P", "from_that_site_Å": 1.53, "from_the_nearest_empty_site_or_its_periodic_image_Å": 4.21, "shares_that_site_with_number": 27, "neighbours_Å": [["P", 2.11], ["Ga", 2.23], ["Ga", 2.57], ["Ga", 2.81]]}, {"atom": "another Ga (number 86)", "moved_Å": 1.31, "nearest_site": "Ga", "from_that_site_Å": 1.31, "from_the_nearest_empty_site_or_its_periodic_image_Å": 2.23, "neighbours_Å": [["P", 2.38], ["P", 2.38], ["Ga", 2.55], ["P", 2.57]]}, {"atom": "another P (number 27)", "moved_Å": 0.73, "nearest_site": "P", "from_that_site_Å": 0.73, "from_the_nearest_empty_site_or_its_periodic_image_Å": 5.87, "shares_that_site_with_number": 1, "neighbours_Å": [["P", 2.11], ["Ga", 2.33], ["Ga", 2.35], ["Ga", 2.39]]}], "atoms_that_took_a_like_atom's_site": 0, "stored_energy_eV": 7.65, "stored_as_percent_of_the_kick": 58}, "energies_by_method": {"about": "Single points in VASP, without spin, on the r²SCAN structures from the kick of 13.1 eV, each less the perfect cell's energy in the same method. They show how far the methods agree on the energies behind the threshold, and aren't thresholds themselves.", "potential_energy_of_its_highest_frame": {"r²SCAN": {"eV": 11.0}, "PBEsol": {"eV": 9.88, "percent_over_r²SCAN": -10.2}, "RPBE": {"eV": 10.4, "percent_over_r²SCAN": -5.5}, "HSE06": {"eV": 11.04, "percent_over_r²SCAN": 0.4}, "with_other_settings": {"r²SCAN on four k-points": {"eV": 10.92, "percent_over_r²SCAN": -0.8}, "r²SCAN at 500 eV, with the PAW files Ga_d_GW, P_h": {"eV": 10.88, "percent_over_r²SCAN": -1.1}}, "the_methods_agree_on_its_sign": true}, "energy_stored_in_the_relaxed_damage": {"r²SCAN": {"eV": 7.65}, "PBEsol": {"eV": 6.71, "percent_over_r²SCAN": -12.3}, "RPBE": {"eV": 7.14, "percent_over_r²SCAN": -6.6}, "HSE06": {"eV": 7.57, "percent_over_r²SCAN": -1.0}, "with_other_settings": {"r²SCAN on four k-points": {"eV": 7.56, "percent_over_r²SCAN": -1.1}, "r²SCAN at 500 eV, with the PAW files Ga_d_GW, P_h": {"eV": 7.65, "percent_over_r²SCAN": 0.1}}, "the_methods_agree_on_its_sign": true}, "spin": "In r²SCAN, a start from parallel moments on the atoms around the damage finds no lower state with spin."}, "projectiles_from_r²SCAN's_threshold_for_any_damage": {"about": "The least energy with which each could hand a free atom of this element 12.5 eV, in one head-on collision. These aren't a real ion's thresholds: it loses energy on its way in and pushes on several atoms at once, but in a compound can hand on more by way of another element's atom.", "ions_eV": {"H": 102.0, "He": 30.8, "B": 16.3, "F": 13.3, "Ar": 12.7, "As": 15.1, "Xe": 20.2}, "electron_keV": 153.0}, "structures": {"about": "Lengths are in Å, positions are Cartesian, and atoms are counted from 0.", "primitive_cell": {"symbols": ["Ga", "P"], "cell": [[0.0, 2.7334, 2.7334], [2.7334, 0.0, 2.7334], [2.7334, 2.7334, 0.0]], "positions": [[5.4668, 5.4668, 5.4668], [1.3667, 1.3667, 1.3667]]}, "struck_atom_of_the_primitive_cell": 1, "supercell_in_primitive_vectors": [[-5, 2, 2], [-2, 5, -1], [2, 1, -5]], "struck_atom_of_the_supercell": {"number": 1, "starts_at": [15.034, -9.567, -1.367]}, "supercell_after_the_kick_of_13.1_eV": {"symbols": ["Ga", "P", "Ga", "P", "Ga", "P", "Ga", "P", "Ga", "P", "Ga", "P", "Ga", "P", "Ga", "P", "Ga", "P", "Ga", "P", "Ga", "P", "Ga", "P", "Ga", "P", "Ga", "P", "Ga", "P", "Ga", "P", "Ga", "P", "Ga", "P", "Ga", "P", "Ga", "P", "Ga", "P", "Ga", "P", "Ga", "P", "Ga", "P", "Ga", "P", "Ga", "P", "Ga", "P", "Ga", "P", "Ga", "P", "Ga", "P", "Ga", "P", "Ga", "P", "Ga", "P", "Ga", "P", "Ga", "P", "Ga", "P", "Ga", "P", "Ga", "P", "Ga", "P", "Ga", "P", "Ga", "P", "Ga", "P", "Ga", "P", "Ga", "P", "Ga", "P", "Ga", "P", "Ga", "P", "Ga", "P", "Ga", "P", "Ga", "P", "Ga", "P", "Ga", "P", "Ga", "P", "Ga", "P", "Ga", "P", "Ga", "P", "Ga", "P", "Ga", "P", "Ga", "P", "Ga", "P", "Ga", "P", "Ga", "P", "Ga", "P", "Ga", "P", "Ga", "P", "Ga", "P", "Ga", "P", "Ga", "P", "Ga", "P", "Ga", "P", "Ga", "P", "Ga", "P"], "cell": [[10.9336, -8.2002, -8.2002], [10.9336, -8.2002, 8.2002], [-10.9336, -8.2002, 8.2002]], "positions": [[19.13, -5.37, 2.84], [19.17, -10.31, -1.19], [19.15, -8.19, 5.47], [15.09, -12.19, 1.26], [19.13, -10.94, 8.19], [15.05, -15.0, 4.06], [21.88, -8.2, 8.2], [17.78, -12.29, 4.08], [19.12, -13.74, 10.86], [15.03, -17.76, 6.82], [13.69, -2.75, -0.01], [9.58, -6.83, -4.11], [13.66, -5.45, 2.76], [9.56, -9.56, -1.36], [16.4, -2.73, 2.73], [12.32, -6.82, -1.41], [13.66, -8.21, 5.48], [9.57, -12.3, 1.36], [16.39, -5.46, 5.49], [12.3, -9.59, 1.38], [13.65, -10.91, 8.16], [9.55, -15.04, 4.08], [16.41, -8.19, 8.2], [12.31, -12.3, 4.08], [19.12, -5.47, 8.22], [15.03, -9.57, 4.13], [13.63, -13.7, 10.89], [9.94, -17.29, 7.23], [16.31, -10.93, 10.82], [12.37, -14.96, 6.83], [19.1, -8.23, 10.94], [15.06, -12.27, 6.83], [13.63, -16.48, 13.69], [9.55, -20.46, 9.52], [10.94, -2.73, 2.7], [6.82, -6.85, -1.38], [8.2, -8.21, 5.46], [4.11, -12.33, 1.39], [10.95, -5.49, 5.49], [6.82, -9.6, 1.36], [13.66, -2.72, 5.47], [9.57, -6.88, 1.32], [8.22, -10.95, 8.21], [4.24, -15.19, 4.24], [10.93, -8.19, 8.21], [6.83, -12.34, 4.1], [13.65, -5.45, 8.21], [9.55, -9.58, 4.09], [16.38, -2.75, 8.21], [12.31, -6.85, 4.11], [10.94, -10.92, 10.93], [6.88, -15.07, 6.91], [13.75, -8.09, 10.97], [9.56, -12.32, 6.83], [16.34, -5.55, 11.01], [12.26, -9.57, 6.82], [10.93, -13.67, 13.68], [6.85, -17.72, 9.6], [13.47, -11.14, 13.44], [9.68, -14.85, 9.78], [5.33, -5.65, 5.43], [1.48, -9.54, 1.47], [7.97, -3.15, 5.05], [4.12, -6.84, 1.36], [11.02, 0.11, 5.43], [6.82, -4.11, 1.34], [5.48, -8.21, 8.22], [1.37, -12.32, 4.1], [8.17, -5.44, 8.14], [4.13, -9.59, 4.15], [11.04, -2.67, 8.31], [6.82, -6.88, 4.07], [8.19, -8.19, 10.94], [4.11, -12.32, 6.82], [10.92, -5.44, 10.9], [6.86, -9.57, 6.85], [13.72, -2.76, 10.99], [9.57, -6.84, 6.83], [8.18, -10.91, 13.7], [4.14, -15.03, 9.61], [10.92, -8.2, 13.67], [6.83, -12.3, 9.58], [13.76, -5.52, 13.57], [9.57, -9.56, 9.58], [10.91, -10.92, 16.4], [6.84, -15.01, 12.34], [6.17, -0.83, 6.2], [1.38, -4.07, 1.36], [8.18, 2.69, 5.47], [4.04, -1.33, 1.31], [2.78, -5.46, 8.23], [-1.36, -9.57, 4.11], [5.53, -2.55, 7.96], [1.4, -6.83, 4.15], [8.27, 0.27, 8.49], [4.1, -4.15, 4.05], [2.74, -8.19, 10.93], [-1.38, -12.32, 6.82], [5.48, -5.41, 10.87], [1.33, -9.62, 6.85], [8.21, -2.71, 10.92], [4.02, -6.94, 6.87], [10.98, 0.0, 11.0], [6.66, -4.32, 6.73], [5.45, -8.19, 13.64], [1.38, -12.31, 9.55], [8.19, -5.48, 13.65], [4.1, -9.58, 9.57], [10.93, -2.77, 13.66], [6.85, -6.82, 9.56], [8.17, -8.22, 16.39], [4.1, -12.29, 12.31], [10.93, -5.47, 16.39], [6.82, -9.56, 12.3], [8.18, -10.96, 19.14], [4.09, -15.03, 15.04], [5.51, 5.44, 5.49], [1.36, 1.37, 1.37], [2.55, 0.21, 8.41], [-1.35, -4.03, 4.17], [5.47, 2.73, 8.18], [1.39, -1.31, 4.08], [-0.01, -5.47, 10.93], [-4.08, -9.55, 6.83], [2.78, -2.76, 10.93], [-1.36, -6.83, 6.85], [5.49, -0.03, 11.0], [1.38, -4.1, 6.88], [2.78, -5.42, 13.65], [-1.37, -9.57, 9.56], [5.5, -2.72, 13.67], [1.37, -6.82, 9.57], [2.75, -8.19, 16.4], [-1.28, -12.45, 12.16], [5.46, -5.47, 16.38], [1.36, -9.56, 12.29], [5.46, -8.24, 19.13], [1.35, -12.27, 15.04], [-0.02, 0.0, 10.95], [-4.11, -4.1, 6.85], [-0.01, -2.75, 13.65], [-4.11, -6.83, 9.59], [0.02, -5.43, 16.4], [-4.18, -9.67, 12.18]]}}, "run_times": ["r²SCAN relaxation of the crystal's own cell in VASP (2 atoms): 31 s on 16 vCPUs (AMD EPYC).", "r²SCAN relaxation in VASP (144 atoms): 185 s on 32 vCPUs (AMD EPYC).", "a leg of a r²SCAN trajectory in VASP, 7 runs (144 atoms): 490 to 3,655 s each on 32 vCPUs (AMD EPYC, Intel Xeon).", "r²SCAN relaxation after a trajectory, in VASP, 2 runs (144 atoms): 459 to 540 s each on 32 vCPUs (AMD EPYC, Intel Xeon).", "single points in VASP (r²SCAN, PBEsol, RPBE), 3 runs (144 atoms): 117 to 141 s each on 32 vCPUs (Intel Xeon).", "single point in VASP (r²SCAN), 7 runs (144 atoms): 145 to 520 s each on 32 vCPUs (AMD EPYC, Intel Xeon).", "single points in VASP (r²SCAN, HSE06), 3 runs (144 atoms): 1,074 to 1,558 s each on 32 vCPUs (AMD EPYC, Intel Xeon).", "r²SCAN single point in VASP, with Bader's charges by critic2 (144 atoms): 121 s on 32 vCPUs (AMD EPYC)."]}